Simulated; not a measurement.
{"formula": "MgCd4Se5", "space_group": "I-4", "property": "orbital make-up of the electronic states", "method": {"name": "r²SCAN+rVV10, with Löwdin's projections of the states", "program": "our DFT code", "known_error": "In our tests on 61 crystals, our DFT code and VASP agreed within 0.05 eV on a centre and 1 point on a share nine times in ten, but another choice of orbitals often changes a share by 10 to 60% of itself, and typically moves a centre by 0.1 eV, or by 0.3 for an early metal's d and 0.7 for a metal's p."}, "notes": ["Our DFT code projects the states on free atoms' orbitals, made orthogonal by Löwdin's method, and our own script averages over energy, so counts and shares are approximate.", "A shell's centre is the mean energy of the middle 80% of its filled states, over all its element's atoms, and its marks are the means around their 10% and 90% points. Its count includes its share of the bonds, so a formally empty shell has one too.", "In our tests against measurement (in arXiv:1505.05245 and arXiv:2007.11150), r²SCAN put the d states of Zn and Cd 1.6 to 3.2 eV too high.", "Energies are from the valence-band top, and states are counted down to −17 eV. A shell may have gaps between its marks, so its centre is a mean and needn't be a level. Weight in a distant band can pull a mark far out, and the centre too.", "The shares of the highest filled and the lowest empty state are means over any states that are degenerate with them. Those within 0.3 eV can differ, since a flatter band nearby can outweigh that state.", "These states are calculated without spin–orbit coupling, which would split Se 4p.", "The remaining notes are on the crystal's structure and ground state.", "The gap in r²SCAN+rVV10 is typically 20 to 30% too narrow, by our tests."], "caution": "Some of these results are doubtful; see the notes after them.", "structure": {"cell": {"a": 9.589, "c": 6.065}, "sites": [["Mg", "2a", 0, 0, 0], ["Cd", "8g", 0.1003, 0.2984, 0.5008], ["Se", "2c", 0, 0.5, 0.25], ["Se", "8g", 0.0973, 0.8044, 0.757]], "relaxed_in": "r²SCAN+rVV10", "starting_structure": "a calculated one, made by putting other elements into a structure from the Materials Project or the Crystallography Open Database and relaxing it with the learned potential PET-OMat"}, "values": {"filled_shells": {"Cd 4d": {"electrons_per_atom": 10.0, "centre_eV": -7.7, "lower_mark_eV": -7.9, "upper_mark_eV": -7.4}, "Se 4p": {"electrons_per_atom": 5.2, "centre_eV": -1.85, "lower_mark_eV": -4.1, "upper_mark_eV": -0.6}}, "shares_within_0.3_eV_of_the_valence_band_top_percent": {"Se 4p": 93, "Cd 4d": 5, "the rest": 2}, "shares_within_0.3_eV_of_the_conduction_band_bottom_percent": {"Se 4p": 11, "the rest": 89}, "shares_of_the_highest_filled_state_percent": {"Se 4p": 93, "Cd 4d": 5, "the rest": 1}, "shares_of_the_lowest_empty_state_percent": {"Se 4p": 2, "the rest": 98}}, "ground_state": {"method": "r²SCAN+rVV10", "program": "our DFT code", "energy_above_hull_meV_per_atom": 6, "magnetic_order": "none"}, "notes_on_the_results": {"notes": ["The rest of the states lies in shells that aren't named, such as most elements' outer s, or in no orbital, as between the atoms. At the conduction-band bottom it is so large that the named shells are a poor description. Most metals' empty p shells aren't projected on, so their neighbours' counts and shares take in part of that weight."]}, "run_times": {"this_property": ["Our DFT code, r²SCAN+rVV10 single point with density of states (10 atoms, 5×5×5 k-mesh, 11×11×11 k-mesh for the density of states): 47 s on 16 vCPUs (AMD EPYC)."]}}